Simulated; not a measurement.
{"formula": "InSiS3", "space_group": "C2/m", "property": "doping limits", "method": {"name": "r²SCAN+rVV10 supercells of the charged native defects, at one k-point, corrected for their size, and set against HSE06's band edges", "program": "VASP 6.6.1, with our DFT code for the band edges and the permittivity, and pydefect 0.10.1 for the correction", "known_error": "Where two crystals' limits differed by 0.75 eV or more, the one with the lower value had reached the higher measured carrier density in 26 of 26 p-type pairs, mostly against three oxides, and 36 of 47 n-type ones, and in wide gaps the limits can be too hopeful by 0.7 eV or more."}, "notes": ["The limits are from vacancies of In, Si and S; the vacancy of a whole In₂ group; interstitial In, Si and S; the antisites In on Si, In on S, Si on In, Si on S, S on In and S on Si. Net charges are in brackets, with any spin. The elements' usual charges are no guide here, so each is taken with its electrons paired at growing charges of both signs, up to one that is too great for it, and beyond 4 only as far as its ions' full charges lead. Unpaired electrons are tried where one of those states has a level for them. A listed state needn't be the defect's stable one anywhere in the gap, and at a high charge may include carriers that the host traps beside it. A defect that rebuilds its bonds in a way that wasn't calculated may cost less, which would make a limit too hopeful. No group was calculated as an interstitial. The supercell has 50 atoms, and its images lie 10.3 Å apart. There, at one mean-value k-point, away from Γ, VASP relaxed 225 defect structures with PBEsol, and then, with r²SCAN+rVV10, each defect's best at each charge that it held. A relaxation stops, often at its first step in the second functional, once it is predicted to gain under 4 meV more in the first or 8 meV in the second, and that gain is counted. One that runs out of steps may have up to 50 meV left. The size correction (after Kumagai and Oba) uses a static permittivity of 7.3 to 14.6 by axis.", "A limit is the Fermi level at which the first of these native defects costs nothing, and says nothing of whether a dopant dissolves or is shallow.", "The remaining notes are on the crystal's structure and ground state.", "The gap in r²SCAN+rVV10 is typically 20 to 30% too narrow, by our tests."], "caution": "Some of these results are doubtful; see the notes after them.", "structure": {"cell": {"a": 11.987, "b": 3.532, "c": 10.344, "beta": 91.49}, "sites": [["In", "4i", 0.0937, 0, 0.082], ["Si", "4i", 0.3942, 0, 0.2956], ["S", "4i", 0.1464, 0, 0.5897], ["S", "4i", 0.3091, 0, 0.1141], ["S", "4i", 0.4303, 0, 0.7359]], "relaxed_in": "r²SCAN+rVV10", "starting_structure": "a calculated one from the Alexandria database"}, "values": {"host_band_gap_eV": 2.29, "p_type_limit_above_valence_band_eV": null, "n_type_limit_below_conduction_band_eV": 0.89, "growth_for_these_limits": "the best for each doping"}, "ground_state": {"method": "r²SCAN+rVV10", "program": "our DFT code", "energy_above_hull_meV_per_atom": 61, "magnetic_order": "none"}, "notes_on_the_results": {"notes": ["Aligned by the mean electrostatic potential, HSE06's valence-band top lies 0.25 eV below r²SCAN+rVV10's, and its conduction-band bottom 0.20 eV above r²SCAN+rVV10's, whose gap is 1.84 eV with the supercell's settings. The chemical potentials are bounded by the crystal's competing phases, calculated in our DFT code with r²SCAN+rVV10 at 0 K. Any lower form of its own formula is ignored. These energies put the crystal 60 meV per atom above its competing phases of other formulas, so it is taken as level with them, which narrows the chemical potentials' range or fixes them. No growth is in equilibrium with so unstable a crystal. Its own atoms' chemical potentials are on average 0.06 eV higher than those that are used, and one element's may be many times that, which could shift a limit either way.", "p-type limit: not settled, since the whole cell rearranged around the Si vacancy (4+), the In₂ vacancy (4+), Si on In (4+) and one form of Si on S (6+), which might pin first. The structures that did settle put it at 0.46 eV or more, counted from the valence-band top into the gap. With the Fermi level at that value, Si on In (+) costs nothing. This is with chemical potentials, counted from the elements at 0 K, of −0.38 eV for In, −0.19 eV for Si and −1.04 eV for S, in equilibrium with solid InS from the Materials Project, solid SiS₂ from the Materials Project and solid In₂S₃ from the Materials Project.", "In that growth, with the Fermi level at the valence-band top, the formation energies, in the order in which the donors would pin it, are −0.46 eV for Si on In (+), −1.01 eV for interstitial In (3+), −0.71 eV for Si on In (3+), −0.63 eV for In on S (3+), −0.80 eV for interstitial Si (4+), −0.35 eV for Si on In (2+, spin 1/2), −0.24 eV for interstitial In (2+, spin 1/2), −0.22 eV for In on S (2+, spin 1/2), −0.40 eV for In on S (5+), −0.12 eV for In on Si (3+), −0.05 eV for interstitial Si (3+, spin 1/2), −0.02 eV for the S vacancy (2+), 0.10 eV for Si on S (4+), 0.11 eV for the S vacancy (4+), 0.07 eV for interstitial Si (2+), 0.67 eV for Si on S (6+), 0.27 eV for Si on S (2+), 0.14 eV for In on S (+), 0.64 eV for Si on S (3+, spin 1/2), 0.35 eV for In on Si (+), 1.56 eV for S on In (3+), 2.29 eV for interstitial S (4+), 0.74 eV for interstitial In (+), 1.71 eV for interstitial S (2+), 0.89 eV for Si on S (+, spin 1/2), 0.93 eV for the S vacancy (+, spin 1/2), 4.28 eV for S on Si (4+), 4.50 eV for S on Si (3+, spin 1/2), 1.91 eV for the In vacancy (+), 1.91 eV for interstitial Si (+, spin 1/2), 4.19 eV for S on Si (2+), 2.35 eV for S on In (+) and 2.52 eV for interstitial S (+, spin 1/2). Where a defect costs more at a greater charge, by these energies it never takes that charge with the Fermi level in the gap. For the In vacancy (3+), the Si vacancy (2+), the In₂ vacancy (2+), a lower form of interstitial S (4+) and a lower form of S on Si (4+) there is only a rough estimate from PBEsol, by which each would pin the Fermi level later. Si on In (+) has 3 S at 2.18 Å and 1 In at 2.71 Å, where In had 5 S at 2.59 to 2.95 Å and 1 In at 2.78 Å (of which 2 S are now 3.43 Å away), and lies 0.7 Å off the site.", "n-type limit: 0.89 eV, counted from the conduction-band bottom into the gap. With the Fermi level there, In on Si (−) costs nothing. This is with chemical potentials, counted from the elements at 0 K, of −0.28 eV for In, 0.00 eV for Si and −1.13 eV for S, in equilibrium with elemental Si, solid InS from the Materials Project and solid SiS₂ from the Materials Project.", "In that growth, with the Fermi level at the conduction-band bottom, the formation energies, in the order in which the acceptors would pin it, are −0.89 eV for In on Si (−), −1.48 eV for the In vacancy (3−), −1.56 eV for the In₂ vacancy (4−), −0.58 eV for the In vacancy (2−, spin 1/2), −0.79 eV for In on Si (3−), −0.19 eV for the In₂ vacancy (3−, spin 1/2), −0.17 eV for S on In (3−), −0.04 eV for the S vacancy (2−), 0.22 eV for the S vacancy (4−), 0.32 eV for the Si vacancy (4−), 0.30 eV for the S vacancy (3−, spin 1/2), 0.36 eV for Si on S (2−), 0.89 eV for Si on S (4−), 0.24 eV for the In vacancy (−), 1.24 eV for S on In (5−, spin 1), 1.31 eV for the S vacancy (5−, spin 1/2), 0.84 eV for In on S (3−), 0.34 eV for the S vacancy (−, spin 1/2), 2.16 eV for S on In (6−, spin 1/2), 1.18 eV for the Si vacancy (3−, spin 1/2), 0.81 eV for the In₂ vacancy (2−), 1.38 eV for Si on In (3−), 0.99 eV for interstitial Si (2−), 0.99 eV for S on In (2−, spin 1/2), 1.02 eV for Si on In (2−, spin 1/2), 1.04 eV for In on S (2−, spin 1/2), 0.66 eV for In on S (−), 3.60 eV for S on Si (5−, spin 1/2), 4.49 eV for S on Si (6−), 3.07 eV for S on Si (4−), 0.83 eV for Si on S (−, spin 1/2), 0.87 eV for Si on In (−), 1.76 eV for interstitial S (2−), 2.68 eV for S on Si (3−, spin 1/2), 2.47 eV for S on Si (2−), 2.48 eV for the Si vacancy (2−, spin 1), 1.28 eV for interstitial Si (−, spin 1/2), 2.64 eV for interstitial In (2−, spin 1/2), 1.90 eV for S on In (−), 2.17 eV for interstitial In (−, spin 1), 2.18 eV for interstitial S (−, spin 1/2), 3.63 eV for the Si vacancy (−, spin 1/2) and 3.77 eV for S on Si (−, spin 1/2). Where a defect costs more at a greater charge, by these energies it never takes that charge with the Fermi level in the gap. For interstitial S (4−) and a lower form of In on S (3−) there is only a rough estimate from PBEsol, by which each would pin the Fermi level later. In on Si (−) has 4 S at 2.46 Å, where Si had 4 S at 2.11 to 2.19 Å.", "The S vacancy (3+), interstitial S (3+), In on Si (2+), In on S (4+), Si on S (5+), S on In (4+), S on In (2+) and S on Si (+) are left out, since each doesn't hold that charge here, and takes electrons from the valence band or from distant atoms. The In₂ vacancy (6−), the In₂ vacancy (5−), interstitial In (3−), interstitial Si (4−), In on Si (2−), Si on S (3−) and S on In (4−) are left out, since each doesn't hold that charge here, and gives electrons to the conduction band or to distant atoms. Whether a defect holds a charge was tested only in PBEsol or r²SCAN, so a state that is left out might be held with the Fermi level between r²SCAN's band edge and HSE06's. A hole or an electron in a wide orbital that is made of a band's own states is taken to move with that band's edge from r²SCAN to HSE06. The formation energies above include that change, which is 0.49 eV for the In vacancy (+), 0.20 eV for interstitial Si (+, spin 1/2), 0.25 eV for Si on In (2+, spin 1/2), 0.25 eV for S on Si (3+, spin 1/2), 0.20 eV for the S vacancy (5−, spin 1/2), 0.25 eV for the In₂ vacancy (3−, spin 1/2), 0.40 eV for interstitial In (2−, spin 1/2), 0.20 eV for interstitial S (−, spin 1/2), 0.20 eV for In on S (2−, spin 1/2), 0.40 eV for Si on In (3−), 0.20 eV for Si on In (2−, spin 1/2), 0.40 eV for S on In (5−, spin 1) and 0.40 eV for S on In (6−, spin 1/2).", "The remaining notes are on the crystal's structure and ground state.", "The crystal lies 61 meV per atom above another structure of this formula, one built by analogy with a form of InSiTe₃, in space group P-31m."]}, "run_times": {"this_property": ["Our DFT code, r²SCAN single point, 2 runs (10 atoms): 8 s (60 k-points) and 14 s (192 k-points) on 4 vCPUs (AMD EPYC).", "Our DFT code, r²SCAN single point with band energies (10 atoms, 60 k-points, bands at 105 k-points): 8 s on 16 vCPUs (AMD EPYC).", "Our DFT code, r²SCAN single point with band energies, 2 runs (10 atoms, 60 k-points): 9 s (bands at 44 k-points) and 11 s (bands at 33 k-points) on 4 vCPUs (AMD EPYC).", "Our DFT code, HSE06 single point with band energies (10 atoms, 60 k-points, bands at 6 k-points): 86 s on 16 vCPUs (AMD EPYC).", "Our DFT code, r²SCAN single point with band energies (10 atoms, 96 k-points, bands at 4 k-points): 14 s on 4 vCPUs (Intel Xeon).", "Our DFT code, r²SCAN DFPT Γ-point phonons, permittivity and Born charges with their ground state (10 atoms, 80 k-points, further k-points of its own for the field's response): 22 s on 16 vCPUs (AMD EPYC).", "pydefect, finite-size charge corrections, 304 runs: 1 to 3 s each on 4 vCPUs, summing to 11 min.", "Its runs, timed or not, include those on the perfect crystal, and any on an element, but not those behind its hull of competing phases."]}}